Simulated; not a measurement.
{"formula": "MgSe2O5", "space_group": "Pbcn", "property": "surface energy and band edges", "of": {"face": "(1 1 0)", "termination": "O, with Mg at 0.24 Å beneath it as cut"}, "method": {"name": "r²SCAN on a slab, with HSE06 for the band edges that are marked so", "program": "dft", "known_error": "In our tests on ten faces, ionisation energies were on average 0.4 eV off in HSE06 and 0.8 in r²SCAN, and up to 1.1 and 1.7 too low (MgO), and seven faces' affinities 0.3 and 0.4 eV off on average, and up to 0.9 and 1.2; the surface energy is untested."}, "notes": ["The cut parts a slightly buckled plane of atoms, and a face that ends in the whole plane can have very different values.", "The cut breaks 10.6 Mg–O (2.10 Å) bonds per nm², for the two new faces together.", "The slab is bare and stoichiometric. A learned potential (PET-OMat) chose its cut and starting positions, from which r²SCAN relaxed it, with its middle held. A reconstruction may have been missed.", "The remaining notes are on the crystal's structure and ground state.", "The gap in r²SCAN is typically 20 to 30% too narrow, by our tests."], "values": {"surface_energy_J_per_m2": 0.51, "ionisation_energy_eV": 6.54, "electron_affinity_eV": 3.03, "ionisation_energy_hse06_eV": 7.12, "electron_affinity_hse06_eV": 2.73, "gap_at_face_eV": 3.51, "tensile_surface_stress_averaged_over_directions_N_per_m": 0.3, "outer_atoms_move_out_from_slab_middle_A": {"O": 0.2}}, "structure": {"cell": {"a": 6.825, "b": 10.39, "c": 6.044}, "sites": [["Mg", "4c", 0, 0.0601, 0.25], ["Se", "8d", 0.1329, 0.3456, 0.0304], ["O", "4c", 0, 0.4315, 0.25], ["O", "8d", 0.1576, 0.0679, 0.5477], ["O", "8d", 0.1912, 0.2086, 0.1572]], "relaxed_in": "r²SCAN", "starting_structure": "a calculated one from the Materials Project", "slab": {"atoms": 96, "thickness_A": 17.1, "surface_cell": {"a": 6.04, "b": 12.43, "gamma": 90.0}}}, "ground_state": {"method": "r²SCAN", "program": "dft", "energy_above_hull_meV_per_atom": 0, "magnetic_order": "none"}, "run_times": {"this_property": ["The learned potential PET-OMat, first guess at the structure, which DFT may not use (32 atoms): 13 s on 4 vCPUs (Intel Xeon).", "The learned potential PET-OMat, screening and relaxations of candidate slabs, 3 runs (at most 128 atoms): from 4.0 min (1 face) to 14 min (12 faces) on 16 vCPUs (AMD EPYC), summing to 24 min.", "r²SCAN relaxation in a fixed cell (64 atoms, 6 k-points, cell with vacuum, 6 steps): 2.8 min on 4 vCPUs (Intel Xeon Platinum 8175M).", "r²SCAN relaxation in a fixed cell, 7 runs (cell with vacuum): from 19 s (32 atoms, 9 k-points, 6 steps) to 1.9 min (128 atoms, 6 k-points, 8 steps) on 16 vCPUs, summing to 6.6 min.", "r²SCAN single point, 7 runs: from 16 s (32 atoms, 24 k-points) to 77 s (64 atoms, 6 k-points, cell with vacuum) on 4 vCPUs, summing to 4.7 min.", "r²SCAN single point, 9 runs: from 15 s (64 atoms, 18 k-points) to 69 s (128 atoms, 6 k-points, cell with vacuum) on 16 vCPUs (Intel Xeon), summing to 5.2 min.", "r²SCAN single point with band energies, 4 runs (cell with vacuum): from 57 s (64 atoms, 12 k-points, bands at 20 k-points) to 4.8 min (128 atoms, 6 k-points, bands at 17 k-points) on 16 vCPUs (Intel Xeon), summing to 8.7 min.", "r²SCAN single point with band energies, 2 runs (32 atoms, 18 k-points, bands at 1 k-point): 17 s each on 4 vCPUs (Intel Xeon).", "HSE06 single point with band energies (32 atoms, 18 k-points, bands at 1 k-point): 50 s on 16 vCPUs (Intel Xeon).", "HSE06 single point, 4 runs (cell with vacuum): from 36 s (64 atoms, 2 k-points) to 1.8 min (64 atoms, 4 k-points) on 16 vCPUs, summing to 4.4 min.", "Together these used 14 vCPU-hours.", "These runs were for 4 cuts of its faces together."]}}